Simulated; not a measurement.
{"formula": "Rb2SnS3", "space_group": "P-1", "property": "relaxed structure and formation energy", "method": {"name": "r²SCAN+rVV10", "program": "dft"}, "notes": ["A learned potential took the relaxation's first steps, and DFT finished it. No distortion of lower symmetry was looked for, except any that an order of spins or orbitals brings, so the crystal may be unstable against one.", "The values with spin–orbit coupling rest on a further run, with no atom moved. All the others leave it out.", "The hull is built from a list of measured and predicted phases of these elements, in the same method. Most of those were relaxed by a learned potential and then loosely by DFT, which in a few left the potential's cell as it was.", "A label such as Rb1 counts that element's sites, in the structure's order.", "The formation energy is relative to bcc Rb, grey Sn and orthorhombic S₈.", "The gap in r²SCAN+rVV10 is typically 20 to 30% too narrow, by our tests."], "structure": {"cell": {"a": 6.92, "b": 7.627, "c": 8.519, "alpha": 74.32, "beta": 71.17, "gamma": 66.33}, "sites": [["Rb", "2i", 0.0824, 0.2036, 0.1354], ["Rb", "2i", 0.3512, 0.5424, 0.309], ["Sn", "2i", 0.3603, 0.062, 0.6929], ["S", "2i", 0.1576, 0.386, 0.7223], ["S", "2i", 0.274, 0.9507, 0.4831], ["S", "2i", 0.3775, 0.8186, 0.9293]], "relaxed_in": "r²SCAN+rVV10", "before_relaxation": {"source": "a calculated one from the Alexandria database", "space_group": "P-1", "cell": {"a": 7.083, "b": 7.842, "c": 8.75, "alpha": 74.81, "beta": 70.56, "gamma": 66.14}, "sites": [["Rb", "2i", 0.0868, 0.2057, 0.1301], ["Rb", "2i", 0.3408, 0.5469, 0.3084], ["Sn", "2i", 0.3616, 0.0634, 0.6893], ["S", "2i", 0.1684, 0.3827, 0.7218], ["S", "2i", 0.2701, 0.9636, 0.4814], ["S", "2i", 0.3734, 0.8247, 0.9199]]}}, "values": {"formation_energy_eV_per_atom": -1.118, "energy_above_hull_meV_per_atom": 0, "cohesive_energy_eV_per_atom": 3.51, "band_gap_eV": 2.75, "gap_is_direct": false, "least_direct_gap_eV": 2.8, "density_g_per_cm3": 3.33, "volume_Å3_per_atom": 32.05, "magnetic_order": "none", "formation_energy_with_spin_orbit_eV_per_atom": -1.116, "band_gap_with_spin_orbit_eV": 2.76, "least_direct_gap_with_spin_orbit_eV": 2.8, "dimensions_of_bonding": 3, "is_polar": false, "nearest_neighbours_Å": {"Sn–S": 2.34, "Rb–S": 3.26}, "neighbours": {"Rb1": "7 S at 3.26 to 3.62 Å", "Rb2": "7 S at 3.34 to 3.94 Å [1 more S at 4.54 Å]", "Sn": "4 S (2 at 2.34, 1 at 2.47 and 1 at 2.49 Å) [SnS₄ tetrahedron, angles 93 to 120°]", "S1": "1 Sn at 2.34 Å and 5 Rb at 3.26 to 3.57 Å", "S2": "2 Sn at 2.47 and 2.49 Å (87° apart) and 4 Rb at 3.41 to 3.94 Å", "S3": "1 Sn at 2.34 Å and 5 Rb at 3.34 to 3.54 Å"}, "shortest_distances_of_other_pairs_Å": {"Sn–Sn": 3.4, "Rb–Sn": 3.86}, "lowest_mixture_of_other_formulas": [{"formula": "Rb6Sn2S7", "space_group": "P2_12_12_1", "share_of_atoms": 0.625, "formation_energy_eV_per_atom": -1.203, "structure_is_from": "the Materials Project"}, {"formula": "Rb2Sn2S5", "space_group": "C2/c", "share_of_atoms": 0.375, "formation_energy_eV_per_atom": -0.938, "structure_is_by_analogy": true}], "energy_above_that_mixture_meV_per_atom": -15}, "notes_on_the_results": {"notes": ["Through its 4 S, Sn shares an edge with 1 Sn. That count leaves out Rb.", "Another structure of this formula, one built by analogy with a form of Rb₂GeS₃, in space group C2/m, lies 3 meV per atom above the crystal, which counts as a tie, and its volume is about 2% larger.", "The relaxed crystal is itself among the listed phases, one built by analogy with a form of K₂SnS₃.", "No moments survive from a start with parallel spins.", "The band gap is indirect, from the zone-boundary point k = (0, 0.5, 0.5) to Γ. The least direct gap lies at Γ. Here k is in the reciprocal axes of the conventional cell."], "on_the_method": {"known_error": "On compounds with a large volume per atom in our tests, it missed measured formation enthalpies by 0.06 eV per atom and volumes by 1.7% on average. Its competing phases and elements may have used any of our builds. Put on one zero, their energies agreed within 0.13 meV per atom in nine of ten, but about one magnetic run in fifty ended in another state."}}, "run_times": {"relaxation_and_ground_state": ["The learned potential PET-MAD, first guess at the structure, which DFT may not use (12 atoms): 10 s on 4 vCPUs (AMD EPYC).", "r²SCAN+rVV10 single point, 2 runs (12 atoms): 11 s (36 k-points, spin-polarised) and 14 s (120 k-points) on 16 vCPUs (Intel Xeon).", "r²SCAN+rVV10 single point (12 atoms, 18 k-points): 13 s on 4 vCPUs (Intel Xeon).", "r²SCAN+rVV10 relaxation (12 atoms, 36 k-points, 6 steps): 15 s on 16 vCPUs (Intel Xeon).", "r²SCAN+rVV10 single point with band energies, 2 runs (12 atoms, 36 k-points): 11 s (bands at 29 k-points) and 13 s (bands at 105 k-points) on 16 vCPUs (Intel Xeon).", "r²SCAN+rVV10+SOC single point with band energies (12 atoms, 18 k-points, bands at 13 k-points): 6 s on 16 vCPUs (AMD EPYC).", "Together these used 20 vCPU-minutes."]}}